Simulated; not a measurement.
{"formula": "Zn3BeS4", "space_group": "R3m", "property": "electronic permittivity and Born charges", "method": {"name": "HSE06 perturbation theory, with the ions held, on the structure from r²SCAN", "program": "dft", "known_error": "In our tests of HSE06 on 19 crystals without moments, the electronic permittivity was typically 2% from the measured one, and at worst 35% too low."}, "notes": ["Those differ slightly, which adds to the error of any difference between the runs, and can by itself fail a check.", "The indices and the reflectance, at normal incidence, hold well below the gap and above the vibrations, and the polarisability is by Clausius and Mossotti's relation. A single permittivity is a mean over directions, and the single index and the reflectance follow from the mean electronic permittivity. The principal indices are listed lowest first, and the birefringence is their spread.", "Tensors have x along a and y in the plane of a and b, and a Born tensor is that of the atom at its site's listed position, with a row for each direction of the field. An element's sites are numbered in the structure's order.", "The structure's stability wasn't tested in HSE06.", "The remaining notes are on the crystal's structure and ground state.", "The gap in r²SCAN is typically 20 to 30% too narrow, by our tests."], "structure": {"cell": {"a": 3.722, "c": 36.596}, "sites": [["Zn", "3a", 0, 0, 0], ["Zn", "3a", 0, 0, 0.247], ["Zn", "3a", 0, 0, 0.494], ["Be", "3a", 0, 0, 0.7466], ["S", "3a", 0, 0, 0.1837], ["S", "3a", 0, 0, 0.4303], ["S", "3a", 0, 0, 0.6895], ["S", "3a", 0, 0, 0.9367]], "relaxed_in": "r²SCAN", "starting_structure": "a calculated one from the Materials Project"}, "values": {"electronic_permittivity": 5.08, "refractive_index": 2.25, "principal_refractive_indices": [2.252, 2.252, 2.258], "birefringence": 0.006, "reflectance_below_the_gap": 0.149, "electronic_polarisability_Å3_per_formula_unit": 20.1, "electronic_permittivity_tensor": [[5.07, 0, 0], [0, 5.07, 0], [0, 0, 5.1]], "born_charges_e": [{"site": "Zn1", "mean": 1.97, "tensor": [[1.92, 0, 0], [0, 1.92, 0], [0, 0, 2.06]]}, {"site": "Zn2", "mean": 1.95, "tensor": [[1.94, 0, 0], [0, 1.94, 0], [0, 0, 1.97]]}, {"site": "Zn3", "mean": 1.94, "tensor": [[1.94, 0, 0], [0, 1.94, 0], [0, 0, 1.93]]}, {"site": "Be", "mean": 1.86, "tensor": [[1.89, 0, 0], [0, 1.89, 0], [0, 0, 1.8]]}, {"site": "S1", "mean": -1.94, "tensor": [[-1.93, 0, 0], [0, -1.93, 0], [0, 0, -1.98]]}, {"site": "S2", "mean": -1.91, "tensor": [[-1.98, 0, 0], [0, -1.98, 0], [0, 0, -1.76]]}, {"site": "S3", "mean": -1.92, "tensor": [[-1.85, 0, 0], [0, -1.85, 0], [0, 0, -2.06]]}, {"site": "S4", "mean": -1.94, "tensor": [[-1.93, 0, 0], [0, -1.93, 0], [0, 0, -1.95]]}]}, "ground_state": {"method": "r²SCAN", "program": "dft", "energy_above_hull_meV_per_atom": 37, "magnetic_order": "none"}, "notes_on_the_results": {"notes": ["The field's first k-mesh was too coarse, so HSE06's response is from a finer one."]}, "run_times": {"this_property": ["HSE06 single point (8 atoms, 16 k-points): 7 s on 16 vCPUs (AMD EPYC).", "HSE06 DFPT permittivity and Born charges with their ground state (8 atoms, 16 k-points): 2.7 min on 16 vCPUs (AMD EPYC).", "r²SCAN DFPT permittivity and Born charges with their ground state (8 atoms, 16 k-points): 21 s on 4 vCPUs (AMD EPYC).", "r²SCAN DFPT permittivity and Born charges with their ground state (8 atoms, 100 k-points, further k-points of its own for the field's response): 19 s on 4 vCPUs (Intel Xeon 6975P-C).", "HSE06 DFPT permittivity and Born charges with their ground state (8 atoms, 100 k-points, further k-points of its own for the field's response): 35 s on 32 vCPUs (AMD EPYC).", "Together these used 67 vCPU-minutes."]}}